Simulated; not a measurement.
{"formula": "Ba3CaRuO6", "space_group": "R-3c", "property": "dielectric response", "method": {"name": "r²SCAN finite displacements for the vibrations and the Born charges, by forces and Berry phases, and HSE06 perturbation theory for the electronic permittivity, at 0 K, in its magnetic order", "program": "dft", "known_error": "In our tests of this method on magnetic insulators in which HSE06 gave a value, most of them with a U, the electronic permittivity was typically 5% from the measured one (12 crystals, whose mean errors reached 10%), and the static one typically 7% (15, many measured at room temperature, whose mean errors reached 21%), but no tested crystal had a moment on a 4d or 5d metal."}, "notes": ["Perturbation theory here doesn't take r²SCAN with spin, so the electronic permittivity is HSE06's, on the same structure.", "The indices and the reflectance, at normal incidence, hold well below the gap and above the vibrations, and the polarisability is by Clausius and Mossotti's relation. A single permittivity is a mean over directions, and the single index and the reflectance follow from the mean electronic permittivity. The principal indices are listed lowest first, and the birefringence is their spread.", "Tensors have x along a and y in the plane of a and b, and a Born tensor is that of the atom at its site's listed position, with a row for each direction of the field.", "The listed frequencies are harmonic, at Γ and transverse, with each degenerate set given once, and a negative one is imaginary. Stability away from Γ wasn't calculated.", "The remaining notes are on the crystal's structure and ground state.", "r²SCAN can choose the wrong magnetic order, or give one to a crystal that really has none."], "caution": "Some of these results are doubtful; see the notes after them.", "values": {"static_permittivity": null, "electronic_permittivity": 4.31, "ionic_permittivity": null, "refractive_index": 2.08, "principal_refractive_indices": [2.064, 2.064, 2.097], "birefringence": 0.033, "reflectance_below_the_gap": 0.122, "electronic_polarisability_Å3_per_formula_unit": 22.3, "static_permittivity_tensor": null, "electronic_permittivity_tensor": [[4.26, 0, 0], [0, 4.26, 0], [0, 0, 4.4]], "born_charges_e": [{"site": "Ba", "mean": 2.87, "tensor": [[2.88, 0, 0], [0, 3.14, 0.56], [0, 0.47, 2.58]]}, {"site": "Ca", "mean": 2.32, "tensor": [[1.47, 0, 0], [0, 1.47, 0], [0, 0, 4.01]]}, {"site": "Ru", "mean": 3.59, "tensor": [[3.68, 0.01, 0], [-0.01, 3.68, 0], [0, 0, 3.39]]}, {"site": "O", "mean": -2.42, "tensor": [[-2.03, 0.47, -0.38], [0.4, -2.7, 0.8], [-0.36, 0.74, -2.52]]}], "infrared_active_frequencies_cm-1": [88, 89, 120, 121, 155, 163, 223, 225, 282, 309, 322, 344, 381, 388, 432, 434, 479], "permittivity_that_each_adds": null, "other_optical_frequencies_cm-1": [-210, -55, 87, 88, 99, 116, 122, 130, 134, 173, 189, 194, 245, 251, 263, 276, 312, 382, 387, 425, 434, 442, 473, 568, 577], "highest_polar_longitudinal_frequency_cm-1": 589}, "structure": {"cell": {"a": 10.308, "c": 11.613}, "sites": [["Ba", "18e", 0.361, 0, 0.25], ["Ca", "6a", 0, 0, 0.25], ["Ru", "6b", 0, 0, 0], ["O", "36f", 0.0198, 0.1686, 0.3956]], "relaxed_in": "r²SCAN", "starting_structure": "a guess, made by putting other elements into another crystal's structure, and relaxing or resizing it with learned potentials"}, "ground_state": {"method": "r²SCAN", "program": "dft", "energy_above_hull_meV_per_atom": 0, "magnetic_order": "antiferromagnetic"}, "notes_on_the_results": {"notes": ["The static permittivity is too unsure to count as a result. A vibration at Γ is imaginary, at 210i cm⁻¹, so in r²SCAN the crystal would distort, unless zero-point motion or heat holds it. The ions' response holds only at a minimum. Moving the atoms along the vibration at 210i cm⁻¹ would lower the space group to C2/c, or further, depending on how its components are combined. As calculated, the static permittivity would be 16.0 in the plane of a and b and 15.4 along c, with a mean of 15.8.", "The lowest optical vibration's kinetic energy is 94% O, and the highest one's 100% O.", "Where the gap without exact exchange is narrow or closed, as it is here, HSE06's electronic permittivity can be far off.", "Whether it has a gap depends on its magnetic state, since it is a metal in at least one other that was tried.", "The structure's symmetry forbids piezoelectricity.", "For comparison, the crystal was relaxed again and calculated wholly in PBEsol, with a U of 3.5 eV on Ru. Its volume there is 2.6% smaller. Its gap on the k-mesh is then 1.05 eV. That gives a mean electronic permittivity of 5.04 and no firm static one, with the lowest vibration at 25i cm⁻¹. That relaxation, and any run in PBEsol with phonons or Berry phases, count in this record's times, but not in its values.", "The remaining notes are on the crystal's structure and ground state.", "Without a U, the gap in r²SCAN of a compound with moments on an open d shell can be several times too narrow.", "The ground state leaves out spin–orbit coupling, which is strong on Ru, and can change or remove the moments, and with them the order and any gap."]}, "run_times": {"this_property": ["r²SCAN finite-difference Γ-point phonons with their ground state (22 atoms, 112 k-points, spin-polarised): 15 min on 16 vCPUs (AMD EPYC).", "r²SCAN single point with Berry-phase polarisation, 13 runs (22 atoms, 6×6×6 k-mesh, spin-polarised): 20 s to 2.0 min each on 16 vCPUs, summing to 20 min.", "HSE06 single point (22 atoms, 3×3×3 k-mesh, spin-polarised): 49 s on 16 vCPUs (AMD EPYC).", "HSE06 DFPT permittivity and Born charges with their ground state (22 atoms, 3×3×3 k-mesh, further k-points of its own for the field's response, spin-polarised): 4.6 min on 32 vCPUs (AMD EPYC).", "PBEsol+U single point, 4 runs (22 atoms, spin-polarised): from 14 s to 30 s (both of those: 32 k-points) on 4 vCPUs (Intel Xeon), summing to 81 s.", "PBEsol+U single point (22 atoms, 128 k-points, spin-polarised): 11 s on 16 vCPUs (AMD EPYC).", "PBEsol+U search for the lowest filling of the orbitals, 2 runs (22 atoms, 2×2×2 k-mesh, spin-polarised, light settings): 15 s to 2.1 min each on 4 vCPUs (Intel Xeon).", "PBEsol+U relaxation (22 atoms, 32 k-points, spin-polarised, 6 steps): 15 s on 16 vCPUs (AMD EPYC).", "PBEsol+U single point with band energies, 2 runs (22 atoms, 128 k-points, spin-polarised): 12 s (bands at 32 k-points) and 15 s (bands at 10 k-points) on 16 vCPUs (AMD EPYC).", "PBEsol+U DFPT Γ-point phonons, permittivity and Born charges with their ground state (22 atoms, 80 k-points, further k-points of its own for the field's response, spin-polarised): 5.2 min on 16 vCPUs (AMD EPYC).", "Together these used 14 vCPU-hours."]}}